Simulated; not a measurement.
{"material": "amorphous SiO₂/largely crystalline HfO₂ with an oxide layer of 75% Sc and 25% Ge", "family": "dipole layers between amorphous silica and largely crystalline hafnia", "design": {"dopant": "Ge", "codopant": "Sc", "share": 75}, "added_cations_1e14_per_cm2": {"Ge": 1.81, "Sc": 5.44}, "method": "Learned potentials made this structure. NEP89 quenched the two films, and PET-MAD relaxed them, and then, with every mass set to 25 u, melted the middle of the stack at 5000 K, held it at 3200 K for 4.5 ps, cooled it to 1400 K in 9 ps and then to 100 K, and relaxed it. r²SCAN at 500 eV (PAW, Γ point, dipole correction) then relaxed it for up to 12 steps, towards 0.12 eV/Å. Atoms tagged 0 stayed where the potentials put them, and those tagged 2 moved as one body. The undoped stacks' and crystalline oxides' values were calculated beforehand in the DFT code, with the same PAW files. A threshold shift is the vacuum step of a blank, which is the same stack with a layer of HfO₂, less this stack's.", "check_against_measurements": "This method missed its check: for six elements, differences between mean shifts were 0.32 V off, where 0.25 was allowed and predicting no change gives 0.44. That supports a large change's direction, and not its size. The other quantities are unchecked. No measured shift was compared for Ge. Measured with Sc alone, in other stacks: −0.05 V for a whole film of its oxide, with fixed charge taken out (Adachi et al., ECS Transactions 11(4), 157, 2007).", "limits": "There is no silicon channel, gate metal or fixed charge, and the layer was put at the interface by hand. The potentials have no explicit long-range electrostatics. PET-MAD's energies favour large dipoles more than r²SCAN's do, so it probably exaggerates differences between layers. The slab's free faces can set its gap. The melt's height is fixed by an assumed volume for each oxide, which the added thickness mostly repeats.", "note": "This is one small glass. Its step scatters from glass to glass by 0.6 to 1.2 V, depending on the layer, so only the mean of many is a prediction. A state's shares are as the DFT code divides it among the atoms, and another division would give other shares.", "zero_of_the_shifts": "The blank only adds HfO₂ to HfO₂, which should shift nothing, yet its vacuum step lies 0.26 ± 0.05 V from that of the stack with no layer, for an unknown cause. So the zero of these shifts is unsure by about that much, and those from the blank were mostly more negative than the measured ones. This layer's mean shift is negative from the blank and positive from the stack with no layer, so the calculation doesn't show which way it moves a threshold.", "threshold_shift_of_all_cells_V": {"mean": -0.05, "standard_error": 0.074, "cells": 128, "mean_from_the_stack_with_no_layer": 0.215}, "r2SCAN": {"vacuum_step_hafnia_less_silica_eV": -0.482, "slab_gap_eV": 3.716, "highest_filled_state_shares": {"Si": 0.0, "O": 0.96, "Hf": 0.04, "Sc": 0.0, "Ge": 0.0}, "lowest_empty_state_shares": {"Si": 0.11, "O": 0.57, "Hf": 0.04, "Sc": 0.11, "Ge": 0.16}, "threshold_shift_V": -1.123, "largest_force_left_eV_per_angstrom": 0.098, "dopants": {"Ge": {"effective_coordination_number": 3.96, "oxygen_bond_angstrom": 1.768, "share_of_its_oxygens_on_Si": 0.5, "share_of_its_oxygens_on_Hf": 0.5}, "Sc": {"effective_coordination_number": 4.85, "oxygen_bond_angstrom": 2.076, "share_of_its_oxygens_on_Si": 0.17, "share_of_its_oxygens_on_Hf": 0.92}}, "Si_O_Si_bridges": 39, "oxygens_on_one_Si": 19, "O_O_bonds": 0}, "structure_from_the_learned_potentials": {"cell_angstrom": [10.5, 10.5, 29.0], "elements": "Si Si O O Si O O Si O Si Si Si O O O O Si Si O O O O Si O O O O O Si O Si O O O O O Si O Si O Si O O O O O O O O O Si O Si Si Si Si O Si O O O O O Si Si O O O O O O Si O Hf O Hf O O O O O O O O O Hf O Hf Hf O O O O O O Hf Hf O Hf Hf O O O O O O Hf Hf O Hf Hf Hf O O Hf O Hf O O Hf O Hf O O Hf Hf O Hf O O O O O O Hf O O O O Hf O Hf O O Sc O O O O O O Ge O O O Sc Ge Sc O O O Sc O Sc Sc", "tags": "011000010001101000101101010110100101011010111000000101110001111011010101222121111121211212211212111121122221112122212222222212112221112211221111111111111111111111111", "positions_angstrom": [[4.136, 7.156, 6.487], [8.795, 10.062, 14.229], [8.596, 4.839, 10.992], [8.192, 3.64, 8.806], [0.783, 10.255, 6.139], [3.46, 0.611, 9.171], [5.888, 6.121, 8.706], [5.4, 7.72, 12.24], [10.328, 5.417, 8.084], [1.398, 2.364, 6.633], [1.23, 7.497, 6.058], [3.458, 5.246, 19.712], [8.301, 8.569, 13.91], [1.045, 3.868, 6.209], [3.709, 2.67, 10.71], [9.166, 0.664, 9.004], [3.33, 0.616, 7.564], [4.938, 7.411, 9.103], [8.001, 7.86, 17.33], [4.761, 0.127, 7.025], [2.52, 9.482, 14.553], [1.269, 4.427, 16.58], [5.347, 4.935, 7.684], [5.454, 0.804, 11.233], [4.253, 4.158, 8.593], [0.072, 7.052, 16.542], [7.31, 9.97, 7.24], [0.768, 6.016, 10.255], [8.216, 7.045, 13.445], [4.71, 5.647, 6.368], [7.662, 3.676, 10.321], [0.608, 2.029, 8.014], [0.932, 1.259, 5.504], [0.957, 10.401, 9.722], [3.703, 7.352, 8.046], [3.755, 5.211, 10.962], [5.804, 9.42, 7.309], [6.079, 3.998, 10.456], [0.429, 2.714, 12.162], [8.168, 1.87, 6.859], [0.128, 1.253, 9.372], [9.794, 10.191, 6.736], [9.514, 2.831, 12.912], [8.088, 0.645, 13.225], [1.568, 8.585, 11.583], [0.265, 6.257, 5.615], [1.03, 7.616, 7.688], [5.348, 8.243, 6.24], [2.071, 10.156, 7.158], [5.714, 8.797, 8.812], [7.937, 3.423, 7.232], [7.861, 2.274, 11.082], [8.584, 0.428, 7.483], [3.94, 1.084, 10.614], [4.472, 4.015, 10.201], [0.348, 9.153, 10.641], [6.418, 3.913, 7.055], [10.377, 4.962, 6.522], [2.784, 7.264, 5.63], [4.878, 7.605, 10.723], [9.614, 6.619, 12.677], [0.242, 2.351, 10.574], [1.374, 1.671, 12.895], [0.256, 6.779, 8.853], [4.839, 0.28, 12.676], [6.848, 7.02, 12.521], [2.973, 2.084, 6.934], [10.061, 8.064, 9.66], [0.846, 8.879, 5.288], [0.874, 4.364, 12.257], [8.918, 4.305, 6.277], [8.049, 2.173, 12.694], [3.353, 0.054, 23.648], [9.972, 7.052, 22.184], [5.839, 1.803, 21.884], [5.553, 3.744, 17.94], [5.836, 5.302, 21.891], [10.463, 9.2, 17.763], [8.116, 0.01, 15.66], [9.736, 1.978, 17.938], [8.197, 6.068, 14.786], [4.752, 1.28, 13.937], [0.587, 8.801, 21.892], [6.408, 2.665, 16.33], [0.585, 5.303, 21.898], [1.317, 10.143, 12.979], [3.659, 2.951, 15.786], [2.06, 1.803, 23.276], [8.43, 1.738, 19.585], [8.601, 3.551, 23.653], [8.562, 1.808, 21.689], [7.09, 3.247, 19.234], [9.852, 0.303, 20.037], [3.315, 1.81, 21.692], [5.44, 8.728, 18.481], [9.972, 3.552, 22.181], [8.225, 1.829, 16.481], [4.232, 7.102, 13.165], [5.283, 3.318, 14.56], [3.432, 1.602, 19.653], [5.837, 8.802, 21.889], [10.073, 9.957, 11.816], [9.689, 3.562, 20.02], [3.313, 8.8, 21.695], [3.35, 3.552, 23.651], [8.559, 5.301, 21.696], [2.058, 5.301, 23.281], [3.775, 8.771, 19.421], [4.101, 6.77, 20.005], [0.667, 0.452, 18.515], [2.058, 8.801, 23.279], [1.506, 8.596, 16.3], [8.601, 0.055, 23.643], [8.6, 7.052, 23.654], [7.308, 8.801, 23.277], [9.531, 6.872, 19.541], [9.976, 0.053, 22.176], [6.16, 3.551, 23.702], [3.31, 5.301, 21.694], [7.309, 1.803, 23.273], [3.35, 7.051, 23.649], [4.725, 0.053, 22.178], [6.162, 0.054, 23.702], [0.91, 3.551, 23.708], [0.605, 3.954, 18.485], [7.307, 5.301, 23.279], [1.828, 0.272, 16.746], [3.596, 1.017, 16.196], [0.912, 0.053, 23.702], [0.91, 7.054, 23.712], [6.159, 7.053, 23.705], [3.795, 4.5, 13.833], [1.851, 5.082, 19.49], [9.182, 3.223, 15.536], [4.722, 3.552, 22.177], [8.562, 8.798, 21.694], [2.275, 10.406, 19.542], [2.653, 8.354, 17.822], [0.588, 1.804, 21.889], [4.722, 7.05, 22.178], [7.465, 0.688, 18.17], [6.914, 6.326, 16.407], [4.861, 10.051, 16.052], [4.313, 3.732, 19.991], [3.162, 5.056, 16.1], [6.906, 3.046, 13.426], [5.91, 7.792, 15.759], [9.35, 4.908, 17.719], [10.405, 10.005, 14.472], [1.687, 2.295, 18.815], [3.896, 5.037, 18.027], [9.622, 7.641, 17.972], [2.746, 6.992, 15.506], [5.452, 4.932, 15.935], [6.682, 5.485, 18.233], [4.213, 8.319, 14.891], [10.14, 5.454, 11.472], [6.544, 9.488, 17.154], [5.369, 9.256, 12.964], [4.662, 0.09, 20.134], [3.306, 0.226, 11.923], [2.925, 5.639, 12.596], [4.413, 1.802, 17.931], [8.283, 5.102, 19.495], [9.955, 4.975, 15.838]]}, "structure_after_r2SCAN": {"cell_angstrom": [10.5, 10.5, 29.0], "elements": "Si Si O O Si O O Si O Si Si Si O O O O Si Si O O O O Si O O O O O Si O Si O O O O O Si O Si O Si O O O O O O O O O Si O Si Si Si Si O Si O O O O O Si Si O O O O O O Si O Hf O Hf O O O O O O O O O Hf O Hf Hf O O O O O O Hf Hf O Hf Hf O O O O O O Hf Hf O Hf Hf Hf O O Hf O Hf O O Hf O Hf O O Hf Hf O Hf O O O O O O Hf O O O O Hf O Hf O O Sc O O O O O O Ge O O O Sc Ge Sc O O O Sc O Sc Sc", "tags": "011000010001101000101101010110100101011010111000000101110001111011010101222121111121211212211212111121122221112122212222222212112221112211221111111111111111111111111", "positions_angstrom": [[4.136, 7.156, 6.487], [8.708, 9.713, 14.08], [8.532, 4.73, 11.013], [8.192, 3.64, 8.806], [0.783, 10.255, 6.139], [3.46, 0.611, 9.171], [5.888, 6.121, 8.706], [5.318, 7.541, 12.201], [10.328, 5.417, 8.084], [1.398, 2.364, 6.633], [1.23, 7.497, 6.058], [2.973, 4.756, 19.359], [8.07, 8.306, 13.68], [1.045, 3.868, 6.209], [3.67, 2.646, 10.722], [9.166, 0.664, 9.004], [3.33, 0.616, 7.564], [4.938, 7.411, 9.103], [7.781, 7.389, 17.18], [4.761, 0.127, 7.025], [2.473, 9.269, 14.368], [0.829, 3.905, 16.247], [5.347, 4.935, 7.684], [5.389, 0.738, 11.243], [4.253, 4.158, 8.593], [-0.198, 6.561, 16.244], [7.31, 9.97, 7.24], [0.719, 6.002, 10.263], [8.045, 6.76, 13.286], [4.71, 5.647, 6.368], [7.604, 3.585, 10.307], [0.608, 2.029, 8.014], [0.932, 1.259, 5.504], [0.943, 10.345, 9.641], [3.703, 7.352, 8.046], [3.677, 5.176, 11.019], [5.804, 9.42, 7.309], [6.03, 3.927, 10.445], [0.355, 2.605, 12.167], [8.168, 1.87, 6.859], [0.136, 1.222, 9.35], [9.794, 10.191, 6.736], [9.4, 2.744, 12.843], [8.128, 0.471, 13.194], [1.487, 8.494, 11.45], [0.265, 6.257, 5.615], [1.03, 7.616, 7.688], [5.348, 8.243, 6.24], [2.071, 10.156, 7.158], [5.714, 8.797, 8.812], [7.937, 3.423, 7.232], [7.815, 2.144, 11.005], [8.584, 0.428, 7.483], [3.903, 1.069, 10.618], [4.408, 4.023, 10.223], [0.278, 9.115, 10.534], [6.418, 3.913, 7.055], [10.377, 4.962, 6.522], [2.784, 7.264, 5.63], [4.746, 7.553, 10.694], [9.54, 6.458, 12.649], [0.256, 2.281, 10.57], [1.235, 1.52, 12.933], [0.256, 6.779, 8.853], [4.748, 0.026, 12.583], [6.722, 6.715, 12.321], [2.973, 2.084, 6.934], [9.968, 8.036, 9.582], [0.846, 8.879, 5.288], [0.79, 4.248, 12.252], [8.918, 4.305, 6.277], [7.966, 1.989, 12.626], [2.882, -0.462, 23.283], [9.502, 6.536, 21.819], [5.368, 1.287, 21.519], [5.1, 3.305, 17.651], [5.366, 4.786, 21.526], [10.316, 8.605, 17.528], [8.052, -0.442, 15.53], [9.328, 1.552, 17.604], [7.941, 5.732, 14.564], [4.542, 0.93, 13.896], [0.117, 8.284, 21.527], [5.991, 2.234, 16.074], [0.114, 4.787, 21.533], [1.271, 9.98, 12.861], [3.33, 2.562, 15.53], [1.589, 1.287, 22.911], [8.024, 1.281, 19.267], [8.13, 3.035, 23.288], [8.091, 1.292, 21.324], [6.679, 2.782, 18.889], [9.433, -0.187, 19.653], [2.844, 1.293, 21.327], [5.197, 8.146, 18.293], [9.502, 3.036, 21.816], [7.804, 1.414, 16.203], [4.201, 6.959, 13.196], [5.002, 3.0, 14.357], [3.005, 1.088, 19.291], [5.367, 8.285, 21.524], [10.012, 9.916, 11.709], [9.236, 3.087, 19.665], [2.842, 8.284, 21.331], [2.88, 3.036, 23.286], [8.088, 4.785, 21.331], [1.588, 4.785, 22.916], [3.435, 8.274, 18.97], [3.58, 6.292, 19.625], [0.266, -0.001, 18.144], [1.588, 8.285, 22.914], [1.078, 8.202, 15.848], [8.13, -0.461, 23.278], [8.129, 6.536, 23.289], [6.837, 8.284, 22.912], [9.273, 6.327, 19.332], [9.505, -0.464, 21.811], [5.689, 3.035, 23.337], [2.839, 4.785, 21.329], [6.839, 1.287, 22.908], [2.879, 6.535, 23.284], [4.255, -0.463, 21.813], [5.692, -0.462, 23.337], [0.439, 3.034, 23.343], [0.133, 3.45, 18.133], [6.837, 4.785, 22.914], [1.44, -0.1, 16.4], [3.284, 0.559, 15.826], [0.442, -0.463, 23.337], [0.439, 6.538, 23.347], [5.689, 6.537, 23.34], [3.506, 4.225, 13.7], [1.372, 4.589, 19.115], [8.739, 2.826, 15.301], [4.251, 3.036, 21.812], [8.091, 8.282, 21.329], [1.903, 9.859, 19.056], [2.662, 7.96, 17.023], [0.117, 1.288, 21.524], [4.252, 6.534, 21.813], [7.055, 0.243, 17.877], [6.679, 5.865, 16.268], [4.653, 9.672, 15.977], [3.854, 3.261, 19.63], [2.687, 4.546, 15.752], [6.69, 2.718, 13.292], [5.732, 7.378, 15.614], [8.861, 4.592, 17.345], [10.325, 9.442, 14.314], [1.23, 1.826, 18.577], [3.429, 4.589, 17.677], [9.407, 7.057, 17.745], [2.198, 6.489, 14.848], [5.184, 4.552, 15.722], [6.214, 5.079, 18.061], [3.903, 7.878, 15.11], [10.095, 5.334, 11.429], [6.321, 9.0, 17.016], [5.41, 9.084, 12.795], [4.23, -0.436, 19.758], [3.218, 0.096, 11.818], [2.76, 5.643, 12.696], [3.996, 1.382, 17.622], [7.824, 4.639, 19.21], [9.587, 4.557, 15.456]]}, "run_times": ["melt and quench of 2 cells with the learned potential PET-MAD, 64 runs (165 atoms): 1,991 to 5,880 s each on 4 vCPUs (AMD EPYC, Intel Xeon).", "r²SCAN relaxation, 128 runs (165 atoms): 129 to 1,307 s each on 16 vCPUs (AMD EPYC, Intel Xeon).", "HSE06 single point, 4 runs (165 atoms): 437 to 1,139 s each on 16 vCPUs (AMD EPYC, Intel Xeon)."]}